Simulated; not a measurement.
{"formula": "SrAg2In2", "space_group": "I4/mmm", "property": "optical response and colour of a metal", "method": {"name": "r²SCAN", "program": "dft", "known_error": "In our tests on 21 metals, its reflectance near 633 nm missed the measured one by 4 percentage points in the median, but by 19 to 28 in copper, TiN and AuAl₂, and in an earlier test by 38 in VN."}, "notes": ["The spectrum is that of independent particles, without local fields or spin–orbit coupling. The free electrons' damping isn't calculated, but taken as 0.1 eV. The transitions between bands are smeared by 0.1 eV, and their lifetimes, which would smooth peaks and dips, are left out.", "A reflectance is a flat surface's at normal incidence, and the colour is that of its mirror reflection in daylight. They and ε are means over polarisations. The film is free-standing and has that mean ε, and the sunlight is AM1.5G. The sphere is far smaller than the wavelength, and a value for a range is a mean over photon energy.", "r²SCAN puts the filled d bands of Ag too high, so any transitions from them begin too low, in a true metal by some tenths of an eV.", "The lowest plasmon is taken as the first energy at which ε₁ rises through zero with an ε₂ under 2, or under 5 if that zero is sharp. The strongest peak of energy loss can lie far higher. Over 8 eV ε₁ often grazes zero, so the plasmon can be many eV wide, and another zero could have counted. Its energy hasn't been tested against measurement."], "caution": "The crystal's structure or ground state is in some doubt; see the notes after the results.", "structure": {"cell": {"a": 4.584, "c": 12.1}, "sites": [["Sr", "2a", 0, 0, 0], ["Ag", "4e", 0, 0, 0.3875], ["In", "4d", 0, 0.5, 0.25]], "relaxed_in": "r²SCAN", "starting_structure": "a calculated one from the Open Quantum Materials Database"}, "values": {"unscreened_plasma_energy_of_free_electrons_eV": 6.22, "least_unscreened_plasma_energy_over_polarisations_eV": 5.1, "polarisation_of_plasmon_and_onset": "across c", "lowest_plasmon_eV": 10.0, "interband_onset_eV": null, "reflectance_percent": {"450 nm": 56, "550 nm": 76, "633 nm": 79, "650 nm": 80}, "permittivity_at_633_nm": {"ε1": -16, "ε2": 8.9}, "interband_ε2": {"0.5 eV": 37, "0.75 eV": 24, "1 eV": 34, "1.25 eV": 33, "1.5 eV": 22, "2 eV": 8.0, "3 eV": 5.6, "5 eV": 3.9}, "plasmonic_quality_−ε1/ε2_at_633_nm": 1.8, "colour_CIELAB": {"L*": 90, "a*": -3, "b*": 16, "C*": 17}, "sunlight_absorbed_by_an_opaque_piece_percent": 26, "daylight_through_a_10_nm_film_percent": 43, "width_of_hyperbolic_range_eV": 0.0, "absorption_of_a_small_sphere_in_water_um2_per_um3": {"400 to 700 nm": 30, "700 to 1350 nm": 3.1}, "mean_interband_ε2_from_800_to_2500_nm": 29}, "ground_state": {"method": "r²SCAN", "program": "dft", "energy_above_hull_meV_per_atom": 51, "magnetic_order": "none"}, "notes_on_the_results": {"notes": ["The free electrons' plasma energy is 6.22 eV (6.7 across c and 5.1 along c). The plasmon is given for light polarised across c, where the crystal conducts best. With the transitions between bands, the lowest plasmon lies at 10.00 eV, where that polarisation's ε₁ rises through zero and ε₂, with the free electrons' part, is 0.83.", "Up to 8 eV, the mean ε₂ of the transitions between bands has local peaks of 38 at 1.1 eV and 8.1 at 3.7 eV. For light polarised across c, the ε₂ of the transitions between bands is already over 1 at 0.3 eV, the lowest energy that is looked at, so no onset is given. A clear window, in which it stays under 1 just above the plasmon, is looked for only where the plasmon lies under 5 eV.", "At 633 nm, by axis, ε is −18 + 8.8i across c and −11 + 9.1i along c. Depending on the polarisation, it reflects 83% across c and 72% along c, a contrast of 11 points.", "Between 0.5 and 5 eV, a small sphere of it in water absorbs with its most prominent peak at 4.54 eV, where its cross-section for each volume is 120 μm² per μm³ and ε is −2.4 + 3.0i for the polarisation that absorbs most. The sphere's plasmon needs ε₁ near −3.5 and a small ε₂.", "From 2.73 eV to 3.69 eV, ε₁ is negative for one polarisation and positive for another, and that is the widest of several such stretches. But to count as hyperbolic it has to be larger in size than ε₂ in both, and no such range is 0.05 eV wide. Within that stretch it comes nearest at 2.96 eV, where ε is −4.2 + 4.9i across c and 2.7 + 6.5i along c.", "The remaining notes are on the crystal's structure and ground state.", "Another structure of this formula, one built by analogy with a form of SrAu₂In₂, in space group Pnma, lies 26 meV per atom below the crystal."]}, "run_times": {"this_property": ["r²SCAN single point with independent-particle optics (5 atoms, 512 k-points, 80 bands, k·p interpolation between the k-points): 2.3 min on 4 vCPUs (Intel Xeon)."]}}